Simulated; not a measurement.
{"formula": "C18H16N2", "space_group": "P-1", "property": "effective masses", "method": {"name": "r²SCAN+rVV10 without spin–orbit coupling or phonons, as the bare bands' conductivity masses, averaged over each edge's carriers at 300 K", "program": "The DFT code and BoltzTraP2 26.3.1"}, "notes": ["A carrier's mass is the harmonic mean over directions.", "The distance to the next band is the least at one k-point, among the states within 0.1 eV of the edge.", "Values are capped at 50 mₑ. A heavier mass is only rough, and the interpolation's noise can make it far too light.", "Coordinates of k are in the reciprocal axes of the conventional cell.", "The remaining notes are on the crystal's structure and ground state.", "In a crystal of molecules, the gap in r²SCAN+rVV10 was typically 35 to 45% narrower than by G₀W₀ in our tests."], "caution": "Some of these results are doubtful; see the notes after them.", "values": {"electron_mass_mₑ": 2.7, "electron_masses_by_direction_mₑ": {"at 21° from [10−1]": 1.5, "at 30° from [101]": 3.2, "at 13° from b": 9.3}, "electron_density_of_states_mass_mₑ": 3.2, "effective_density_of_conduction_states_at_300_K_per_cm3": 1.4e+20, "conduction_bottom_at": "zone-boundary point k = (0, 0.5, −0.5)", "distance_to_the_next_conduction_band_eV": 0.16, "hole_mass_mₑ": 4.7, "hole_masses_by_direction_mₑ": {"along a": 1.6, "at 10° from c": "over 50", "normal to the ac plane": "over 50"}, "hole_density_of_states_mass_mₑ": 6.4, "effective_density_of_valence_states_at_300_K_per_cm3": 4e+20, "valence_top_at": "zone-boundary point k = (0.5, 0, −0.5)", "distance_to_the_next_valence_band_eV": 0.06}, "structure": {"cell": {"a": 5.02, "b": 11.614, "c": 12.114, "alpha": 109.88, "beta": 100.35, "gamma": 101.22}, "sites": [["C", "2i", 0.0292, 0.0808, 0.4089], ["C", "2i", 0.0558, 0.1855, 0.2759], ["C", "2i", 0.0888, 0.7437, 0.6355], ["C", "2i", 0.1057, 0.813, 0.5475], ["C", "2i", 0.1205, 0.2061, 0.176], ["C", "2i", 0.126, 0.0861, 0.3043], ["C", "2i", 0.1727, 0.4246, 0.904], ["C", "2i", 0.216, 0.314, 0.9366], ["C", "2i", 0.2575, 0.1275, 0.1071], ["C", "2i", 0.2651, 0.0078, 0.2356], ["C", "2i", 0.2978, 0.4243, 0.8047], ["C", "2i", 0.3107, 0.5082, 0.7451], ["C", "2i", 0.3307, 0.0294, 0.1368], ["C", "2i", 0.382, 0.2479, 0.8512], ["C", "2i", 0.4198, 0.3232, 0.7732], ["C", "2i", 0.4273, 0.6106, 0.3771], ["C", "2i", 0.4424, 0.695, 0.3185], ["C", "2i", 0.45, 0.4902, 0.6542], ["H", "2i", -0.0054, 0.7509, 0.4531], ["H", "2i", 0.0307, 0.3569, 0.4124], ["H", "2i", 0.014, 0.2502, 0.9264], ["H", "2i", 0.0672, 0.2823, 0.152], ["H", "2i", 0.2149, 0.5859, 0.7708], ["H", "2i", 0.2699, 0.148, 0.7954], ["H", "2i", 0.298, 0.746, 0.6831], ["H", "2i", 0.322, 0.8525, 0.5479], ["H", "2i", 0.3069, 0.142, 0.0285], ["H", "2i", 0.3204, 0.9327, 0.2607], ["H", "2i", 0.3293, 0.3498, 0.0327], ["H", "2i", 0.3173, 0.6226, 0.4478], ["H", "2i", 0.3468, 0.7731, 0.3439], ["H", "2i", 0.4387, 0.9701, 0.0819], ["H", "2i", 0.4131, 0.7492, 0.0966], ["H", "2i", 0.4667, 0.5553, 0.6077], ["N", "2i", 0.052, 0.5098, 0.9537], ["N", "2i", 0.0558, 0.994, 0.4507]], "relaxed_in": "r²SCAN+rVV10", "starting_structure": "a measured one from the Crystallography Open Database"}, "ground_state": {"method": "r²SCAN+rVV10", "program": "dft", "energy_above_hull_meV_per_atom": 180, "magnetic_order": "none"}, "notes_on_the_results": {"notes": ["Holes, whose edge lies at the zone-boundary point k = (0.5, 0, −0.5): 1.56 mₑ along a, 480 at 10° from c and 820 normal to the ac plane, with a harmonic mean of 4.66. Their density-of-states mass, with all bands and valleys, is 6.39 mₑ. At the edge's own wavevector, the next band lies 0.13 eV lower. Among the states within 0.1 eV of the edge, that vertical distance falls to about 0.06 eV.", "The remaining notes are on the crystal's structure and ground state.", "Its volume ends 6% smaller than in the measured structure from which it began. The calculation leaves out thermal and zero-point expansion."], "on_the_method": {"known_error": "We have no test on crystals of molecules or on bands as narrow as its holes', whose masses depend strongly on the functional, and whose real carriers often hop as small polarons."}}, "run_times": {"this_property": ["r²SCAN+rVV10 single point with band energies, 5 runs (72 atoms, 16 k-points): from 30 s (bands at 50 k-points) to 1.9 min (bands at 320 k-points) on 16 vCPUs (Intel Xeon), summing to 6.2 min.", "BoltzTraP2, band interpolation and Boltzmann transport (72 atoms, 6 bands, 404 irreducible k-points): 4 s on 4 vCPUs (AMD EPYC).", "Together these used 99 vCPU-minutes."]}}